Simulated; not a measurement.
{"formula": "NiPd8Ga2", "space_group": "C2/m", "property": "electric field gradients and quadrupole couplings", "method": {"name": "r²SCAN", "program": "our DFT code", "known_error": "These runs use our DFT code's usual PAW data, as the ground state did."}, "notes": ["The gradients are for atoms at rest. Vzz is the tensor's principal value of largest size. A coupling is the size of eQVzz/h, for the isotope's tabulated quadrupole moment Q (Stone, IAEA, INDC(NDS)-0833, 2021). A site's number counts its element's sites in the structure's order.", "The gradients are those of the magnetic state, whose order, uneven filling of the orbitals or slight distortion can give a site a gradient or an asymmetry that the structure's symmetry forbids. Where it makes a site's atoms differ, the largest is given. An NQR line leaves out the hyperfine field of that order, which would split it.", "The remaining notes are on the crystal's structure and ground state.", "r²SCAN can give a metal moments that are too large, or that the real one lacks, and can choose the wrong order."], "caution": "Some of these results are doubtful; see the notes after them.", "values": {"sites": {"Ni": {"Vzz_1e21_V_per_m2": -6.84, "asymmetry": 0.05, "isotope": "61Ni", "quadrupole_coupling_size_MHz": 26.8, "highest_NQR_line_MHz": 13.4}, "Pd1": {"Vzz_1e21_V_per_m2": 2.37, "asymmetry": 0.4, "isotope": "105Pd", "quadrupole_coupling_size_MHz": 37.8, "highest_NQR_line_MHz": 11.0}, "Pd2": {"Vzz_1e21_V_per_m2": 1.53, "asymmetry": 0.46, "isotope": "105Pd", "quadrupole_coupling_size_MHz": 24.4, "highest_NQR_line_MHz": 7.04}, "Pd3": {"Vzz_1e21_V_per_m2": -4.46, "asymmetry": 0.97, "isotope": "105Pd", "quadrupole_coupling_size_MHz": 71.2, "highest_NQR_line_MHz": 18.9}, "Pd4": {"Vzz_1e21_V_per_m2": 3.17, "asymmetry": 0.16, "isotope": "105Pd", "quadrupole_coupling_size_MHz": 50.6, "highest_NQR_line_MHz": 15.1}, "Ga": {"Vzz_1e21_V_per_m2": -3.75, "asymmetry": 0.76, "Vzz_axis": "at 21° to its shortest bond (to Pd)", "isotope": "69Ga", "quadrupole_coupling_size_MHz": 15.5, "highest_NQR_line_MHz": 8.47}}}, "structure": {"cell": {"a": 13.53, "b": 4.039, "c": 6.181, "beta": 109.3}, "sites": [["Ni", "2a", 0, 0, 0], ["Pd", "4i", 0.1029, 0, 0.4629], ["Pd", "4i", 0.1744, 0, 0.9293], ["Pd", "4i", 0.3472, 0, 0.7854], ["Pd", "4i", 0.4603, 0, 0.264], ["Ga", "4i", 0.2842, 0, 0.3409]], "relaxed_in": "r²SCAN", "starting_structure": "a calculated one from the Alexandria database"}, "ground_state": {"method": "r²SCAN", "program": "our DFT code", "energy_above_hull_meV_per_atom": 48, "magnetic_order": "ferromagnetic"}, "notes_on_the_results": {"notes": ["The gradient at Pd1, Pd2, Pd3 and Pd4 is what is left of large parts that cancel. In our repeats of gradients over 0.3 × 10²¹ V/m² that passed our other checks, our DFT code's and VASP's sizes differed by over a quarter at 3 of 36 sites of Pd.", "The gradient at Ni is less sure than the known error says. In our repeats of gradients over 0.3 × 10²¹ V/m² that passed our other checks, our DFT code's and VASP's sizes differed by over a quarter at 17 of 48 sites of Ni, against 4% of the sites of most other elements.", "At Ni, Pd1, Pd2, Pd3 and Pd4, a coarser mesh of k-points may change the gradient by up to a quarter, or by 0.04 × 10²¹ V/m² where it is small.", "Where the asymmetry is near 1, Vzz's sign and axis say little."]}, "run_times": {"this_property": ["Our DFT code, r²SCAN single point with electric field gradients (11 atoms, 1,280 k-points, spin-polarised): 2.3 min on 16 vCPUs (Intel Xeon).", "Our DFT code, r²SCAN single point with electric field gradients on a coarser k-mesh as a check (11 atoms, 576 k-points, spin-polarised): 1.8 min on 16 vCPUs (Intel Xeon).", "Together these used 65 vCPU-minutes."]}}